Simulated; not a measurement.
{"formula": "CaH2", "space_group": "P6_3/mmc", "property": "lattice thermal conductivity", "of": {"temperature_K": 300}, "method": {"name": "harmonic phonons by finite displacements in r²SCAN", "program": "Our DFT code for the forces and phonopy 4.13 for the interpolation, with our own scripts for the force constants and sums", "known_error": "In our tests of r²SCAN, 11 of 136 crystals with a measured structure had an imaginary mode, and in 7 crystals whose lowest mode was at 20i to 73i cm⁻¹, VASP's lay within 9 cm⁻¹ of it."}, "notes": ["The remaining notes are on the crystal's structure and ground state.", "A real form can lie above another if it is made at high pressure or temperature. DFT can also misrank two forms, as r²SCAN puts rutile above anatase, and hcp Co above bcc.", "The gap in r²SCAN is typically 20 to 30% too narrow, by our tests."], "caution": "Some of these results are doubtful; see the notes after them.", "structure": {"cell": {"a": 3.798, "c": 5.334}, "sites": [["Ca", "2c", "1/3", "2/3", 0.25], ["H", "2a", 0, 0, 0], ["H", "2d", "1/3", "2/3", 0.75]], "relaxed_in": "r²SCAN", "starting_structure": "a calculated one from the Materials Project"}, "values": {"conductivity_W_per_m_K": null}, "ground_state": {"method": "r²SCAN", "program": "our DFT code", "energy_above_hull_meV_per_atom": 61, "magnetic_order": "none"}, "notes_on_the_results": {"notes": ["No conductivity was calculated, since the Boltzmann equation needs every phonon to be real.", "There are imaginary modes at 8 of the 12 wavevectors that were calculated. The lowest calculated mode is 534i cm⁻¹ at M. It has 99% of its kinetic energy on H. H moves furthest. So the crystal would distort at 0 K, unless zero-point motion prevents it. Heat can make such a structure stable, which harmonic phonons can't show.", "The remaining notes are on the crystal's structure and ground state.", "The crystal lies 61 meV per atom above another structure of this formula, a measured one (COD 4103660) in space group Pnma."]}, "run_times": {"this_property": ["Our DFT code, r²SCAN single point, 7 runs (6 atoms, 8×8×8 k-mesh): 3 to 7 s each on 4 vCPUs (AMD EPYC), summing to 43 s.", "Our DFT code, r²SCAN single point, 37 runs: from 6 s (12 atoms, 256 k-points) to 29 s (24 atoms, 128 k-points) on 16 vCPUs, summing to 7.5 min.", "Our DFT code, r²SCAN DFPT permittivity and Born charges with their ground state (6 atoms, 245 k-points, further k-points of its own for the field's response): 19 s on 4 vCPUs (AMD EPYC).", "phonopy, phonon spectrum and thermal properties from given force constants (6 atoms): 2 s on 4 vCPUs (AMD EPYC).", "phonopy, phonon density of states from given force constants (6 atoms): 2 s on 4 vCPUs (AMD EPYC).", "Together these used 2.1 vCPU-hours."]}}